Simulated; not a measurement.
{"series": "Scattering at the faces of NiSi (MnP type), with one adsorbed Cl in the cell", "what_changes": "the face", "about": "These values are gathered from the members' own records, and the series may have further members that aren't given here. A pair of members is compared in the methods that have both. The methods disagree on it if two put it in opposite orders, each by more than any stated margin, and it's otherwise too close to tell if one is within that margin. Signs are counted likewise. A percentage is null where the mean size is within the margin. Agreement between methods doesn't show that they're right.", "quantities": [{"quantity": "the defect's cross-section, in Å²", "methods_and_checks": ["Plane-wave PAW DFT in the DFT code gave the probabilities with which the face reflects each Bloch state at the Fermi level of a half-infinite crystal into each other one. Boltzmann's equation then gave what that costs a current along the face, with the crystal's own band velocities and one mean free path for all states. Nothing is fitted. Structures were relaxed in r²SCAN (with rVV10 under a sheet), in cells about 1 nm wide, but for steps and ordered layers. A learned potential first relaxed any defects and roughness, and annealed or melted any cover that was laid at random, which may have ordered. All methods share those structures. Faces and their endings were chosen by their geometry, and not by their energies. drift_lost is 0 for a face that keeps every electron's velocity along it, and 1 for a diffuse one, and it passes 1 where electrons are turned back. One minus it is the specularity that gives a thick film the same resistivity under Fuchs' boundary condition on this crystal's own Fermi surface. That isn't the one that the free-electron formula would fit, nor the share that keeps its wavevector. The added resistivity times the thickness is for one such face on a film that is much thicker than the mean free path, and doesn't depend on that path. Both are means over the current's directions in the face, unless one is named. A point defect's cross-section is the rise in drift_lost over the flat bare face's, times the area for each defect. The atoms are frozen. Left out are roughness on scales beyond the cell, any conduction by surface states or by a covering layer itself, collisions while an electron lingers at the face, and a thin film's own quantised bands. This method missed its lab check. The main method differed from 14 measured rises in resistivity of thin single-crystal films, of 6 elemental metals, by a factor of 1.8 on average (all too low), with a guessed roughness or cover and the other face diffuse. In the one magnet it was over fourfold too low. It differed from 12 measured effects of covering or roughening a face by a factor of 2.0 on average, and on differences between one metal's covers did hardly better than predicting none. Nearly all of those measurements are from one laboratory. No compound has a firm check. Earlier calculations of scattering at faces missed too. For adsorbates in eight small cells, a cutoff of 570 eV, a thicker slab and a denser self-consistent mesh each moved drift_lost by at most 1.5%, four times the summed k-points by at most 3% (but one bare face's by 7%), and a deeper and finer relaxation by at most 6%. Cells 1.5 times as wide moved it by at most 3% for four rough faces and by +13% for an oxidised one, and raised four lone adsorbates' cross-sections by 0 to 23%. A smearing of 0.2 eV can itself change a face's reflections. Quantum wave packets, in tight-binding models fitted to DFT, were run on wide unrelaxed films 4 to 10 nm thick, with a lifetime of 15 fs. Their rise over the bulk's resistivity was the following multiple of this model's for the same finite film: 1.07 to 1.4 for rough Cu(111) and Cu(100), 1.4 to 1.6 for rough Rh(111), 1.6 to 2.4 for rough Mo(100), 0.8 to 0.9 for flat Cu(111), 1.2 to 1.3 for flat Rh(111), and 1.6 to 1.9 for flat Mo(100). On flat Cu(100) they gave a rise of 2 to 4%, where this model gives under 0.5%."], "members": [{"member": "NiSi(001), ending in Si that lies 0.59 Å above the next layer, of Ni", "note": "It has one in each 103 Å². In this cell the flat bare face is reconstructed, with its outermost atoms 0.31 Å rms off the crystal's period. It may differ in another cell or when warm. Its own record has a further doubt.", "r²SCAN": 2.8, "PBEsol": 2.3, "LAK": 2.6}, {"member": "NiSi(010)", "note": "It has one in each 114 Å².", "r²SCAN": 21.6, "PBEsol": 20.3, "LAK": 21.0}], "agreement": {"margin": 1.5, "all methods": {"on_each_member's_sign": {"agree": 2, "disagree": 0}, "on_each_pair's_order": {"agree": 1, "disagree": 0}}, "PBEsol against r²SCAN": {"on_each_member's_sign": {"agree": 2, "disagree": 0}, "on_each_pair's_order": {"agree": 1, "disagree": 0}, "mean_difference": -0.9, "mean_absolute_difference_as_percent_of_the_mean_size": 7.4, "mean_absolute_difference_in_changes_between_members_as_percent_of_their_mean_size": 4.3}, "LAK against r²SCAN": {"on_each_member's_sign": {"agree": 2, "disagree": 0}, "on_each_pair's_order": {"agree": 1, "disagree": 0}, "mean_difference": -0.4, "mean_absolute_difference_as_percent_of_the_mean_size": 3.3, "mean_absolute_difference_in_changes_between_members_as_percent_of_their_mean_size": 2.1}}}, {"quantity": "the rise in resistivity times thickness for one defect on each nm², in µΩ cm nm", "methods_and_checks": ["Plane-wave PAW DFT in the DFT code gave the probabilities with which the face reflects each Bloch state at the Fermi level of a half-infinite crystal into each other one. Boltzmann's equation then gave what that costs a current along the face, with the crystal's own band velocities and one mean free path for all states. Nothing is fitted. Structures were relaxed in r²SCAN (with rVV10 under a sheet), in cells about 1 nm wide, but for steps and ordered layers. A learned potential first relaxed any defects and roughness, and annealed or melted any cover that was laid at random, which may have ordered. All methods share those structures. Faces and their endings were chosen by their geometry, and not by their energies. drift_lost is 0 for a face that keeps every electron's velocity along it, and 1 for a diffuse one, and it passes 1 where electrons are turned back. One minus it is the specularity that gives a thick film the same resistivity under Fuchs' boundary condition on this crystal's own Fermi surface. That isn't the one that the free-electron formula would fit, nor the share that keeps its wavevector. The added resistivity times the thickness is for one such face on a film that is much thicker than the mean free path, and doesn't depend on that path. Both are means over the current's directions in the face, unless one is named. A point defect's cross-section is the rise in drift_lost over the flat bare face's, times the area for each defect. The atoms are frozen. Left out are roughness on scales beyond the cell, any conduction by surface states or by a covering layer itself, collisions while an electron lingers at the face, and a thin film's own quantised bands. This method missed its lab check. The main method differed from 14 measured rises in resistivity of thin single-crystal films, of 6 elemental metals, by a factor of 1.8 on average (all too low), with a guessed roughness or cover and the other face diffuse. In the one magnet it was over fourfold too low. It differed from 12 measured effects of covering or roughening a face by a factor of 2.0 on average, and on differences between one metal's covers did hardly better than predicting none. Nearly all of those measurements are from one laboratory. No compound has a firm check. Earlier calculations of scattering at faces missed too. For adsorbates in eight small cells, a cutoff of 570 eV, a thicker slab and a denser self-consistent mesh each moved drift_lost by at most 1.5%, four times the summed k-points by at most 3% (but one bare face's by 7%), and a deeper and finer relaxation by at most 6%. Cells 1.5 times as wide moved it by at most 3% for four rough faces and by +13% for an oxidised one, and raised four lone adsorbates' cross-sections by 0 to 23%. A smearing of 0.2 eV can itself change a face's reflections. Quantum wave packets, in tight-binding models fitted to DFT, were run on wide unrelaxed films 4 to 10 nm thick, with a lifetime of 15 fs. Their rise over the bulk's resistivity was the following multiple of this model's for the same finite film: 1.07 to 1.4 for rough Cu(111) and Cu(100), 1.4 to 1.6 for rough Rh(111), 1.6 to 2.4 for rough Mo(100), 0.8 to 0.9 for flat Cu(111), 1.2 to 1.3 for flat Rh(111), and 1.6 to 1.9 for flat Mo(100). On flat Cu(100) they gave a rise of 2 to 4%, where this model gives under 0.5%."], "members": [{"member": "NiSi(001), ending in Si that lies 0.59 Å above the next layer, of Ni", "note": "It has one in each 103 Å². In this cell the flat bare face is reconstructed, with its outermost atoms 0.31 Å rms off the crystal's period. It may differ in another cell or when warm. Its own record has a further doubt.", "r²SCAN": 0.49, "PBEsol": 0.41, "LAK": 0.47}, {"member": "NiSi(010)", "note": "It has one in each 114 Å².", "r²SCAN": 4.67, "PBEsol": 4.41, "LAK": 4.57}], "agreement": {"margin": 0.2, "all methods": {"on_each_member's_sign": {"agree": 2, "disagree": 0}, "on_each_pair's_order": {"agree": 1, "disagree": 0}}, "PBEsol against r²SCAN": {"on_each_member's_sign": {"agree": 2, "disagree": 0}, "on_each_pair's_order": {"agree": 1, "disagree": 0}, "mean_difference": -0.17, "mean_absolute_difference_as_percent_of_the_mean_size": 6.6, "mean_absolute_difference_in_changes_between_members_as_percent_of_their_mean_size": 4.3}, "LAK against r²SCAN": {"on_each_member's_sign": {"agree": 2, "disagree": 0}, "on_each_pair's_order": {"agree": 1, "disagree": 0}, "mean_difference": -0.06, "mean_absolute_difference_as_percent_of_the_mean_size": 2.3, "mean_absolute_difference_in_changes_between_members_as_percent_of_their_mean_size": 1.9}}}]}